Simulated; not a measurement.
{"formula": "AuPO4", "space_group": "C2/c", "property": "lattice thermal conductivity", "of": {"temperature_K": 300}, "method": {"name": "the phonons' Boltzmann equation with three-phonon, four-phonon and isotope scattering, and wave-like tunnelling between branches, on forces from r²SCAN", "program": "The DFT code, phono3py 4.13 and FourPhonon 1.3, with our own scripts for the force constants", "known_error": "In our test of r²SCAN near 300 K on 44 crystals that are bonded in three dimensions, it lay typically 13% above single crystals' measured values and 50% above polycrystals', and one in ten was off by a factor of 2."}, "notes": ["The crystal is taken as perfectly ordered, and any mixing of its elements on one kind of site, as in a solid solution, would usually lower the conductivity, and greatly if their masses differ widely.", "The conductivity is a mean over directions, for the perfect lattice as it is at 0 K, whether or not that survives to this temperature.", "The force constants were fitted to the forces in 118 randomly displaced supercells, with Born charges found by perturbation theory with r²SCAN.", "The strongest bonds set the cubic forces' share, which says little of a loosely held atom.", "The carriers' medians are weighted by the heat that each mode carries, and that of the free path needn't be the product of the other two. These medians follow whichever modes still carry the heat, so more scattering can raise them.", "The carriers' speed along a direction is only its part that way, and the figures that name no direction are of the mean.", "Branches are counted from the lowest at each wavevector.", "The phonons' mesh has 882 wavevectors, and a listed mode's share of the heat is that of all its equivalent wavevectors together. The modes nearest Γ also stand for the longer waves that the mesh misses, so their shares, and those of the lowest frequencies, depend on the mesh. The four-phonon rates are sampled at random, so the lifetime and share of a mode that is scattered mostly that way can be far off.", "Tunnelling between branches is in the conductivity, and is left out of the shares of the heat and of the medians.", "The grains' walls are taken to scatter every phonon. The values by axis within one grain have the bulk crystal's tunnelling.", "An element's sites are numbered in the order in which the structure lists them.", "Wavevectors q are in the reciprocal axes of the conventional cell.", "The values leave out spin–orbit coupling.", "The remaining notes are on the crystal's structure and ground state.", "In our tests on compounds of Rh, Ir, Pd, Pt or Au with oxygen or a halogen, the gap in r²SCAN was typically 30 to 50% narrower than HSE06's, which may itself be too wide."], "values": {"conductivity_W_per_m_K": 12, "conductivity_by_axis_W_per_m_K": {"a": 17, "b": 5.5, "c": 14}, "principal_conductivities_W_per_m_K": [5.5, 13, 18], "isotopically_pure_conductivity_W_per_m_K": 12, "conductivity_in_100_nm_grains_W_per_m_K": 6.8, "conductivity_by_axis_within_one_100_nm_grain_W_per_m_K": {"a": 9.2, "b": 3.2, "c": 7.9}, "frequency_below_which_heat_is_carried_in_100_nm_grains_cm-1": {"50%": 68, "90%": 179}, "percent_of_heat_by_the_lowest_three_branches_in_100_nm_grains": 58, "lattice_thermal_diffusivity_mm2_per_s": 6.3, "isochoric_heat_capacity_MJ_per_m3_K": 1.91, "heat_carriers": {"median_free_path_nm": 73, "median_speed_km_per_s": 2.6, "median_lifetime_ps": 26, "percent_of_heat_capacity_that_carries_half_the_heat": 1.7}, "heat_carriers_along_the_best_direction": {"median_speed_km_per_s": 2.3, "median_lifetime_ps": 33, "percent_of_heat_capacity_that_carries_half_the_heat": 0.68}, "heat_carriers_along_the_worst_direction": {"median_speed_km_per_s": 1.5, "median_lifetime_ps": 24, "percent_of_heat_capacity_that_carries_half_the_heat": 0.84}, "frequency_below_which_heat_is_carried_cm-1": {"50%": 48, "90%": 139}, "percent_of_heat_by_frequency_cm-1": {"0 to 20": 11, "20 to 40": 30, "40 to 60": 21, "60 to 80": 10, "80 to 100": 8, "100 to 120": 6, "120 to 140": 4, "140 to 160": 3, "160 to 180": 1, "180 to 200": 1, "over 200": 5}, "percent_of_heat_by_branch": {"1": 21, "2": 25, "3": 27, "4": 5, "5": 7, "6": 5, "7 to 36": 10}, "modes_that_carry_the_most_heat": [{"branch": 3, "at": "q = (0, 0, 1/7)", "equivalent_wavevectors": 2, "frequency_cm-1": 26, "speed_km_per_s": 5.1, "lifetime_ps": 170, "percent_of_heat": 3.7}, {"branch": 3, "at": "q = (1/7, 0, 0)", "equivalent_wavevectors": 2, "frequency_cm-1": 26, "speed_km_per_s": 5.1, "lifetime_ps": 110, "percent_of_heat": 2.4}, {"branch": 3, "at": "q = (0, 1/9, 1/7)", "equivalent_wavevectors": 4, "frequency_cm-1": 30, "speed_km_per_s": 4.3, "lifetime_ps": 75, "percent_of_heat": 2.1}, {"branch": 3, "at": "q = (1/7, 1/9, 0)", "equivalent_wavevectors": 4, "frequency_cm-1": 32, "speed_km_per_s": 3.8, "lifetime_ps": 73, "percent_of_heat": 1.6}, {"branch": 3, "at": "q = (1/7, 1/9, −1/7)", "equivalent_wavevectors": 4, "frequency_cm-1": 48, "speed_km_per_s": 5.1, "lifetime_ps": 39, "percent_of_heat": 1.4}, {"branch": 3, "at": "q = (1/7, 0, −1/7)", "equivalent_wavevectors": 2, "frequency_cm-1": 46, "speed_km_per_s": 5.4, "lifetime_ps": 50, "percent_of_heat": 1.2}, {"branch": 2, "at": "q = (0, 1/9, 0)", "equivalent_wavevectors": 2, "frequency_cm-1": 14, "speed_km_per_s": 2.2, "lifetime_ps": 250, "percent_of_heat": 1.1}, {"branch": 2, "at": "q = (1/7, 0, 0)", "equivalent_wavevectors": 2, "frequency_cm-1": 16, "speed_km_per_s": 2.8, "lifetime_ps": 170, "percent_of_heat": 1.1}], "heat_capacity_weighted_anharmonic_linewidth_percent_of_frequency": 1.3, "cubic_forces_at_classical_thermal_displacements_percent_of_harmonic": 13, "four_phonon_percent_of_heat_carrying_phonons_scattering": 21, "tunnelling_percent_of_conductivity": 2}, "structure": {"cell": {"a": 7.73, "b": 5.743, "c": 7.73, "beta": 97.72}, "sites": [["Au", "4c", 0.25, 0.25, 0], ["P", "4e", 0, 0.0757, 0.25], ["O", "8f", 0.0205, 0.2267, 0.0882], ["O", "8f", 0.1693, 0.069, 0.7858]], "relaxed_in": "r²SCAN", "starting_structure": "a calculated one from the Materials Project"}, "ground_state": {"method": "r²SCAN", "program": "dft", "energy_above_hull_meV_per_atom": 0, "magnetic_order": "none"}, "notes_on_the_results": {"notes": ["The direction of the lowest principal value lies along b.", "The conductivity would be 34% higher without four-phonon scattering, and 2% lower in the relaxation-time approximation.", "Our own correction for the longest sound waves, which phono3py's mesh samples poorly, gives 10% of the conductivity.", "By the fitted force constants, the lowest optical mode at Γ is 98 cm⁻¹, moving the atoms mostly along b, with 86% of its kinetic energy on Au and 12% on O; and the lowest mode of the waves that double the cell, at q = (1/2, 1/2, 0), is 29 cm⁻¹, with 48% of its kinetic energy on Au, 36% on O (21% on O2 and 15% on O1) and 16% on P. Under 40 cm⁻¹ the fit can be off by tens of cm⁻¹, and can hide a weak instability.", "A separate calculation of its harmonic spectrum, by frozen waves, found no imaginary mode at its own wavevectors."]}, "run_times": {"this_property": ["Drawing of randomly displaced supercells: 2 s on 4 vCPUs (Intel Xeon).", "r²SCAN single point, 48 runs: from 7 s (60 atoms, 6 k-points) to 14 s (60 atoms, 2×2×2 k-mesh) on 16 vCPUs (AMD EPYC), summing to 8.4 min.", "r²SCAN single point, 74 runs: from 10 s (36 atoms, 6 k-points) to 37 s (48 atoms, 2×2×2 k-mesh) on 4 vCPUs (AMD EPYC), summing to 25 min.", "r²SCAN DFPT permittivity and Born charges with their ground state (12 atoms, 96 k-points, further k-points of its own for the field's response): 9 s on 16 vCPUs (AMD EPYC).", "phono3py and FourPhonon, phonon Boltzmann transport with three-phonon scattering and randomly sampled four-phonon processes, after a fit of force constants to given forces (12 atoms, 882 three-phonon q-points): 7.1 min on 16 vCPUs (Intel Xeon).", "Together these used 5.8 vCPU-hours."]}}